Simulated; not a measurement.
{"formula": "Cd2OS", "space_group": "I-42d", "property": "band gap under pressure", "method": {"name": "r²SCAN, from cells of slightly less and more volume with the shape and atoms relaxed, at 0 K", "program": "dft", "known_error": "In our tests of r²SCAN on nine mostly stiff crystals without moments, the gap's dE/d ln V was on average 1.0 eV from the measured one and its dE/dP 7 meV per GPa, though a soft crystal's error per GPa can be many times that."}, "notes": ["The remaining notes are on the crystal's structure and ground state.", "The gap of an oxide of Zn, Cd, In or tetravalent Sn in r²SCAN is often half the real one."], "structure": {"cell": {"a": 5.477, "c": 10.806}, "sites": [["Cd", "8d", 0.1973, 0.25, 0.125], ["O", "4a", 0, 0, 0], ["S", "4b", 0, 0, 0.5]], "relaxed_in": "r²SCAN", "starting_structure": "a calculated one from the Alexandria database"}, "values": {"gap_slope_with_pressure_meV_per_GPa": 16.6, "gap_slope_with_log_volume_eV": -1.35, "least_direct_gap_slope_with_log_volume_eV": -1.35, "hydrostatic_bulk_modulus_GPa": 81.4}, "ground_state": {"method": "r²SCAN", "program": "dft", "energy_above_hull_meV_per_atom": 72, "band_gap_eV": 0.65, "magnetic_order": "none"}, "notes_on_the_results": {"notes": ["With 2% less and more volume (steps of 0.02 in ln V), and the shape and atoms relaxed, the pressure changes by +1.70 and −1.55 GPa, which is a bulk modulus of 81.4 GPa. Each 1% of volume changes a by 0.34% and c by 0.32%.", "The r²SCAN gap changes by +27 meV when squeezed and by −27 meV when stretched, so dE/d ln V is −1.35 eV and dE/dP is 16.6 meV per GPa.", "The gap stays direct, so the least direct gap has nearly the same slope."]}, "run_times": {"this_property": ["r²SCAN relaxation in a fixed cell, 5 runs (8 atoms, 245 k-points): from 13 s (1 step) to 27 s (2 steps) on 4 vCPUs, summing to 89 s.", "r²SCAN single point with band energies, 3 runs (8 atoms, 147 k-points, bands at 40 k-points): 11 to 13 s each on 4 vCPUs (AMD EPYC), summing to 36 s.", "Together these used 8.3 vCPU-minutes."]}}